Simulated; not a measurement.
{"formula": "Sr2Ga2Ge3", "space_group": "Cmcm", "property": "Bader charges", "method": {"name": "r²SCAN, with Bader's analysis of the density", "program": "our DFT code", "known_error": "In our tests on over 100 crystals, our DFT code's and VASP's mean charges of an element differed by 0.01 e in the median, and by about 0.3 e at most, in perchlorates, where our DFT code's match a calculation with all the electrons."}, "notes": ["Sites are numbered by element in the order of the structure's list, and are given only where an element's atoms differ by 0.05 e or more.", "A Bader charge is not an oxidation state: in a salt it's usually smaller, and in an alloy it also counts how the atoms share the space.", "Our own script averages the atoms' charges, and gives any maximum of the density on a bond between two like atoms of a non-metal or metalloid to those atoms.", "Electrons between the atoms, as in an electride, count as an atom's unless the density has a maximum there."], "structure": {"cell": {"a": 4.805, "b": 19.264, "c": 7.197}, "sites": [["Sr", "4c", 0, 0.0499, 0.25], ["Sr", "4c", 0, 0.8438, 0.25], ["Ga", "8f", 0, 0.3116, 0.5581], ["Ge", "4c", 0, 0.2203, 0.25], ["Ge", "8f", 0, 0.4394, 0.0731]], "relaxed_in": "r²SCAN", "starting_structure": "a calculated one from the Alexandria database"}, "values": {"mean_charges_e": {"Sr": 1.35, "Ga": -0.1, "Ge": -0.84}, "charges_of_unlike_sites_e": {"Ge1": -0.7, "Ge2": -0.91}, "mean_basin_volumes_Å3": {"Sr": 19.8, "Ga": 21.2, "Ge": 28.2}}, "ground_state": {"method": "r²SCAN", "program": "our DFT code", "energy_above_hull_meV_per_atom": 132, "magnetic_order": "none"}, "run_times": {"this_property": ["Our DFT code, r²SCAN single point with Bader charges (14 atoms, 288 k-points): 24 s on 16 vCPUs (Intel Xeon)."]}}